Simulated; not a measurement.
{"material": "Na(110) on LiTaO₃(10−10) (lithium niobate structure)", "family": "metal films on ceramics with which they would react", "design": {"metal": "Na(110)", "substrate": "LiTaO3(10-10)"}, "interface": "Na(110) on LiTaO₃(10−10) (lithium niobate structure)", "metal_structure": "bcc", "model": "A clean film on a clean face, at 0 K. It is strained to a common cell with at least six of its atoms to a layer, and never to a smaller one or a multiple of that, even where the two lattices match, so it usually meets the face at many different sites. The work of adhesion is the work to part them, or twice the metal's surface energy if that is less. The contact angle follows from it by the Young–Dupré equation.", "method": "r²SCAN+rVV10 with PAW at 450 eV, in the DFT code. The learned potential PET-MAD searched for the face's reconstruction and the film's placing, and DFT relaxed the lowest that it found, with the ceramic's lower half held and the film's outer layers rigid. There is no dipole correction. Each material's crystal and surface energy, and an insulator's band edges, were calculated once beforehand, and aren't among this design's timed runs.", "check_against_measurements": {"summary": "This method failed its check. On 45 pairs that would react, changes in the work of adhesion were 1.3 J/m² from those of liquid drops, mostly read at second hand, where 0.45 was allowed and predicting none gives 0.94. Under half of the large changes had the right sign. The drops' works were divided by 0.78, for temperature. A real drop lies on the products of its reaction, while this film lies on the unreacted crystal. The angle was not scored, and the height and any barrier are unchecked.", "properties": {}}, "known_limit": "The work to part is the strained film's, while the metal's surface energy is the unstrained one. The contact angle, the cap on the work of adhesion and any interface energy therefore mix the two, and may be biased where the strain changes the film's area by over 5%, as it does in this cell. The size of that bias wasn't calculated.", "warnings": ["A barrier below about 1 eV may be no barrier at all, since r²SCAN's Fermi level stops near its own conduction edge, which lies up to 0.8 eV below HSE06's.", "There is no Hubbard U, and no spin unless the metal is a magnet, so electrons that pass to the oxide's cations are poorly described."], "caution": "Some of these results are doubtful; see the notes after them.", "work_of_adhesion_J_per_m2": 0.53, "work_to_part_J_per_m2": 0.67, "work_to_part_before_sides_relax_J_per_m2": 1.37, "work_to_part_by_PET_MAD_J_per_m2": 0.68, "given_back_as_sides_relax_J_per_m2": {"film": 0.14, "ceramic": 0.56}, "contact_angle_degrees": 0, "metal_surface_energy_J_per_m2": 0.26, "ceramic_surface_energy_mean_of_both_faces_J_per_m2": 1.66, "first_layer_above_highest_ceramic_atom_angstrom": 1.16, "first_layer_to_nearest_ceramic_atom": {"Na–O": {"least_angstrom": 2.26, "mean_angstrom": 2.63, "film_atoms": 12, "film_atoms_near_the_least": 8, "near_means_within_angstrom": 0.35}, "Na–Li": {"least_angstrom": 3.02, "mean_angstrom": 3.58, "film_atoms": 12, "film_atoms_near_the_least": 3, "near_means_within_angstrom": 0.35}, "Na–Ta": {"least_angstrom": 3.22, "mean_angstrom": 3.6, "film_atoms": 12, "film_atoms_near_the_least": 6, "near_means_within_angstrom": 0.35}}, "in_the_top_angstrom_of_a_cell_of_the_bare_face": "4 O and 2 Li", "area_angstrom2": 140.8, "film_principal_strains": [-0.0077, -0.0561], "angle_as_laid_between_film_shortest_in_plane_bond_and_face_shortest_repeat_degrees": 18.6, "k_mesh": [3, 2, 1], "electron_barrier_with_HSE06_edges_eV": 0.4, "ceramic_HSE06_gap_on_its_mesh_eV": 5.48, "barrier_range_over_the_middle_atoms_eV": 1.17, "barrier_definition": "The bulk's HSE06 conduction edge, lined up on the electrostatic potential at the slab's middle atoms, less the slab's r²SCAN+rVV10 Fermi level. The range is the span of those atoms' line-ups. That span is between single sites of a thin, relaxed slab, and isn't the mean's error. In 173 test designs the innermost atoms alone moved the mean by at most about 0.25 eV.", "bulk_HSE06_and_r2SCAN_edges_seconds_on_16_CPUs": 25, "crystals": ["LiTaO₃ is indexed in R3c, with a = 5.116 Å, c = 13.763 Å, as DFT relaxed it. It started from the Crystallography Open Database's entry 2101846, which PET-MAD relaxed first."], "structure_relaxed_by_PET_MAD": {"cell_angstrom": [[-3.565, 9.59, 0.0], [-12.901, -4.795, 0.0], [0.0, 0.0, 30.998]], "elements": ["O", "O", "O", "O", "O", "O", "O", "O", "Li", "Li", "Li", "Li", "Ta", "Ta", "Ta", "Ta", "O", "O", "O", "O", "O", "O", "O", "O", "O", "O", "O", "O", "Li", "Li", "Li", "Li", "Ta", "Ta", "Ta", "Ta", "O", "O", "O", "O", "O", "O", "O", "O", "O", "O", "O", "O", "Li", "Li", "Li", "Li", "Ta", "Ta", "Ta", "Ta", "O", "O", "O", "O", "O", "O", "O", "O", "O", "O", "O", "O", "Li", "Li", "Li", "Li", "Ta", "Ta", "Ta", "Ta", "O", "O", "O", "O", "O", "O", "O", "O", "O", "O", "O", "O", "Li", "Li", "Li", "Li", "Ta", "Ta", "Ta", "Ta", "O", "O", "O", "O", "O", "O", "O", "O", "O", "O", "O", "O", "Li", "Li", "Li", "Li", "Ta", "Ta", "Ta", "Ta", "O", "O", "O", "O", "Na", "Na", "Na", "Na", "Na", "Na", "Na", "Na", "Na", "Na", "Na", "Na", "Na", "Na", "Na", "Na", "Na", "Na", "Na", "Na", "Na", "Na", "Na", "Na", "Na", "Na", "Na", "Na", "Na", "Na", "Na", "Na", "Na", "Na", "Na", "Na", "Na", "Na", "Na", "Na", "Na", "Na", "Na", "Na", "Na", "Na", "Na", "Na"], "positions_angstrom": [[-14.288, -0.324, 5.5], [-16.07, 4.471, 5.5], [-6.363, -1.895, 5.5], [-8.145, 2.9, 5.5], [-5.072, 1.772, 6.428], [-6.854, 6.567, 6.428], [-10.917, -2.257, 6.429], [-12.699, 2.538, 6.429], [-4.537, -1.643, 6.149], [-6.32, 3.152, 6.149], [-14.524, 5.474, 6.149], [-12.741, 0.679, 6.149], [-10.691, 6.73, 6.781], [-8.908, 1.935, 6.781], [-0.813, -0.092, 6.781], [-2.596, 4.704, 6.781], [-9.426, 0.166, 6.499], [-11.209, 4.961, 6.499], [-2.361, 0.91, 6.499], [-4.143, 5.705, 6.499], [-8.408, -1.944, 7.792], [-10.19, 2.851, 7.792], [-2.968, 3.173, 7.793], [-4.751, 7.968, 7.793], [-12.737, -3.861, 8.012], [-14.519, 0.934, 8.012], [-7.499, 1.798, 8.012], [-9.281, 6.593, 8.012], [-1.18, 2.362, 8.211], [-2.962, 7.157, 8.211], [-7.583, -0.162, 8.21], [-9.366, 4.633, 8.21], [-3.961, 1.321, 7.727], [-5.744, 6.116, 7.727], [-10.369, -1.19, 7.727], [-12.152, 3.605, 7.727], [-4.291, -0.567, 7.999], [-6.073, 4.228, 7.999], [-11.852, 0.025, 8.0], [-13.634, 4.82, 8.0], [-5.011, 1.967, 9.244], [-6.793, 6.762, 9.244], [-10.742, -2.364, 9.244], [-12.524, 2.431, 9.244], [-9.138, 0.026, 9.415], [-10.92, 4.821, 9.415], [-2.234, 1.204, 9.415], [-4.017, 5.999, 9.415], [-8.635, -3.21, 9.463], [-10.417, 1.586, 9.463], [-2.185, -0.812, 9.463], [-3.967, 3.983, 9.463], [-11.43, -4.249, 9.463], [-13.212, 0.546, 9.463], [-4.98, -1.851, 9.463], [-6.762, 2.944, 9.463], [-13.529, -1.327, 9.662], [-15.312, 3.468, 9.662], [-6.443, -0.639, 9.662], [-8.226, 4.156, 9.662], [-12.711, -3.646, 10.801], [-14.501, 1.127, 10.818], [-7.345, 1.649, 10.795], [-9.15, 6.457, 10.819], [-3.987, -0.802, 10.84], [-5.792, 3.955, 10.908], [-11.776, 0.399, 10.841], [-13.603, 5.22, 10.932], [-5.132, 0.822, 10.787], [-6.675, 5.632, 10.672], [-11.584, -1.574, 10.784], [-13.132, 3.386, 10.679], [-8.045, -0.23, 10.864], [-9.827, 4.566, 10.851], [-1.574, 2.109, 10.869], [-3.351, 6.908, 10.855], [-8.407, -2.132, 11.15], [-10.163, 2.661, 11.156], [-3.095, 3.307, 11.164], [-4.84, 8.128, 11.174], [-9.289, 0.362, 12.299], [-11.054, 5.126, 12.28], [-2.113, 0.846, 12.313], [-3.899, 5.661, 12.275], [-13.626, -1.585, 12.48], [-15.542, 3.21, 12.659], [-6.688, -0.487, 12.484], [-8.539, 4.147, 12.58], [-3.746, 9.541, 12.239], [-1.885, 4.703, 12.291], [-6.573, -2.373, 12.316], [-8.408, 2.281, 12.23], [-6.344, 8.578, 12.488], [-4.458, 3.762, 12.53], [-9.127, -3.336, 12.548], [-10.994, 1.355, 12.477], [-5.151, 1.902, 12.692], [-6.859, 6.602, 12.348], [-10.853, -2.368, 12.728], [-12.652, 2.542, 12.361], [-4.264, -0.701, 13.719], [-5.847, 4.362, 13.951], [-11.95, 0.172, 13.715], [-13.385, 4.946, 13.986], [-8.237, -2.384, 13.865], [-10.378, 2.342, 13.973], [-3.255, 3.534, 13.91], [-5.271, 8.173, 13.987], [-8.405, -0.468, 13.837], [-10.254, 4.127, 13.647], [-2.029, 2.097, 13.848], [-4.003, 6.909, 13.672], [-12.257, -1.721, 13.77], [-13.903, 3.215, 13.543], [-5.75, 0.513, 13.774], [-7.409, 5.28, 13.511], [-13.201, -2.973, 14.78], [-14.03, 2.255, 15.073], [-7.283, 0.895, 14.766], [-8.432, 5.929, 14.871], [-10.29, 9.922, 16.962], [-7.211, 7.796, 15.685], [-8.277, 13.511, 15.853], [-13.549, 8.402, 16.786], [-10.49, 6.588, 15.73], [-12.326, 11.966, 15.673], [-16.828, 7.555, 16.919], [-13.671, 4.996, 16.378], [-15.462, 11.006, 15.675], [-7.146, 10.85, 17.039], [-17.137, 4.536, 15.687], [-18.61, 10.843, 16.817], [-9.657, 12.151, 19.566], [-7.732, 8.964, 19.668], [-5.108, 6.566, 18.991], [-12.858, 10.832, 19.421], [-10.919, 7.702, 19.518], [-8.306, 5.201, 19.038], [-16.122, 9.789, 19.524], [-14.165, 6.7, 19.682], [-11.507, 3.97, 19.078], [-19.357, 8.531, 19.567], [-17.382, 5.463, 19.572], [-14.823, 3.023, 19.664], [-10.22, 10.005, 22.521], [-7.957, 7.208, 22.521], [-9.258, 14.001, 22.521], [-13.446, 8.806, 22.521], [-11.182, 6.009, 22.521], [-12.484, 12.802, 22.521], [-16.671, 7.608, 22.521], [-14.407, 4.81, 22.521], [-15.709, 11.603, 22.521], [-6.995, 11.204, 22.521], [-17.632, 3.612, 22.521], [-18.934, 10.405, 22.521], [-9.739, 12.003, 25.498], [-7.476, 9.206, 25.498], [-5.213, 6.409, 25.498], [-12.964, 10.804, 25.498], [-10.701, 8.007, 25.498], [-8.438, 5.21, 25.498], [-16.19, 9.606, 25.498], [-13.926, 6.808, 25.498], [-11.663, 4.011, 25.498], [-19.415, 8.407, 25.498], [-17.152, 5.61, 25.498], [-14.888, 2.812, 25.498]]}, "structure_relaxed_by_DFT": {"cell_angstrom": [[-3.565, 9.59, 0.0], [-12.901, -4.795, 0.0], [0.0, 0.0, 30.998]], "elements": ["O", "O", "O", "O", "O", "O", "O", "O", "Li", "Li", "Li", "Li", "Ta", "Ta", "Ta", "Ta", "O", "O", "O", "O", "O", "O", "O", "O", "O", "O", "O", "O", "Li", "Li", "Li", "Li", "Ta", "Ta", "Ta", "Ta", "O", "O", "O", "O", "O", "O", "O", "O", "O", "O", "O", "O", "Li", "Li", "Li", "Li", "Ta", "Ta", "Ta", "Ta", "O", "O", "O", "O", "O", "O", "O", "O", "O", "O", "O", "O", "Li", "Li", "Li", "Li", "Ta", "Ta", "Ta", "Ta", "O", "O", "O", "O", "O", "O", "O", "O", "O", "O", "O", "O", "Li", "Li", "Li", "Li", "Ta", "Ta", "Ta", "Ta", "O", "O", "O", "O", "O", "O", "O", "O", "O", "O", "O", "O", "Li", "Li", "Li", "Li", "Ta", "Ta", "Ta", "Ta", "O", "O", "O", "O", "Na", "Na", "Na", "Na", "Na", "Na", "Na", "Na", "Na", "Na", "Na", "Na", "Na", "Na", "Na", "Na", "Na", "Na", "Na", "Na", "Na", "Na", "Na", "Na", "Na", "Na", "Na", "Na", "Na", "Na", "Na", "Na", "Na", "Na", "Na", "Na", "Na", "Na", "Na", "Na", "Na", "Na", "Na", "Na", "Na", "Na", "Na", "Na"], "positions_angstrom": [[-14.288, -0.324, 5.5], [-16.07, 4.471, 5.5], [-6.363, -1.895, 5.5], [-8.145, 2.9, 5.5], [-5.072, 1.772, 6.428], [-6.854, 6.567, 6.428], [-10.917, -2.257, 6.429], [-12.699, 2.538, 6.429], [-4.537, -1.643, 6.149], [-6.32, 3.152, 6.149], [-14.524, 5.474, 6.149], [-12.741, 0.679, 6.149], [-10.691, 6.73, 6.781], [-8.908, 1.935, 6.781], [-0.813, -0.092, 6.781], [-2.596, 4.704, 6.781], [-9.426, 0.166, 6.499], [-11.209, 4.961, 6.499], [-2.361, 0.91, 6.499], [-4.143, 5.705, 6.499], [-8.408, -1.944, 7.792], [-10.19, 2.851, 7.792], [-2.968, 3.173, 7.793], [-4.751, 7.968, 7.793], [-12.737, -3.861, 8.012], [-14.519, 0.934, 8.012], [-7.499, 1.798, 8.012], [-9.281, 6.593, 8.012], [-1.18, 2.362, 8.211], [-2.962, 7.157, 8.211], [-7.583, -0.162, 8.21], [-9.366, 4.633, 8.21], [-3.961, 1.321, 7.727], [-5.744, 6.116, 7.727], [-10.369, -1.19, 7.727], [-12.152, 3.605, 7.727], [-4.291, -0.567, 7.999], [-6.073, 4.228, 7.999], [-11.852, 0.025, 8.0], [-13.634, 4.82, 8.0], [-5.011, 1.967, 9.244], [-6.793, 6.762, 9.244], [-10.742, -2.364, 9.244], [-12.524, 2.431, 9.244], [-9.138, 0.026, 9.415], [-10.92, 4.821, 9.415], [-2.234, 1.204, 9.415], [-4.017, 5.999, 9.415], [-8.635, -3.21, 9.463], [-10.417, 1.586, 9.463], [-2.185, -0.812, 9.463], [-3.967, 3.983, 9.463], [-11.43, -4.249, 9.463], [-13.212, 0.546, 9.463], [-4.98, -1.851, 9.463], [-6.762, 2.944, 9.463], [-13.529, -1.327, 9.662], [-15.312, 3.468, 9.662], [-6.443, -0.639, 9.662], [-8.226, 4.156, 9.662], [-12.692, -3.666, 10.828], [-14.517, 1.079, 10.81], [-7.335, 1.676, 10.815], [-9.188, 6.483, 10.809], [-3.977, -0.783, 10.755], [-5.768, 3.972, 10.86], [-11.751, 0.395, 10.755], [-13.565, 5.22, 10.876], [-5.025, 0.856, 10.8], [-5.972, 5.902, 10.718], [-11.449, -1.525, 10.803], [-12.474, 3.617, 10.713], [-8.022, -0.208, 10.871], [-9.767, 4.548, 10.846], [-1.544, 2.107, 10.879], [-3.318, 6.958, 10.854], [-8.401, -2.121, 11.108], [-10.262, 2.682, 11.072], [-3.085, 3.307, 11.121], [-4.901, 8.059, 11.094], [-9.306, 0.363, 12.265], [-11.081, 5.063, 12.227], [-2.149, 0.838, 12.276], [-3.994, 5.688, 12.204], [-13.699, -1.607, 12.505], [-15.596, 3.188, 12.656], [-6.743, -0.504, 12.494], [-8.573, 4.104, 12.554], [-3.755, 9.719, 12.689], [-1.85, 4.71, 12.365], [-6.484, -2.345, 12.395], [-8.271, 2.157, 12.649], [-6.368, 8.58, 12.457], [-4.412, 3.77, 12.498], [-9.069, -3.315, 12.516], [-11.005, 1.342, 12.451], [-4.958, 1.874, 12.652], [-6.845, 6.588, 12.293], [-10.727, -2.252, 12.684], [-12.656, 2.544, 12.299], [-4.33, -0.712, 13.549], [-5.856, 4.291, 13.891], [-11.96, 0.109, 13.536], [-13.405, 4.973, 13.91], [-8.102, -2.428, 13.814], [-10.393, 2.332, 13.932], [-3.169, 3.698, 13.855], [-5.276, 8.2, 13.931], [-8.427, -0.492, 13.792], [-10.276, 4.131, 13.65], [-2.075, 2.086, 13.818], [-4.054, 6.877, 13.665], [-12.245, -1.869, 13.706], [-13.904, 3.244, 13.453], [-5.822, 0.612, 13.724], [-7.39, 5.243, 13.424], [-13.003, -3.45, 14.351], [-13.918, 2.35, 15.026], [-7.422, 1.349, 14.331], [-8.367, 5.919, 14.789], [-10.29, 10.031, 16.826], [-7.317, 7.892, 15.557], [-8.295, 13.452, 15.801], [-13.504, 8.204, 16.715], [-10.375, 6.69, 15.702], [-12.461, 12.007, 15.725], [-16.69, 7.304, 16.77], [-13.505, 4.573, 16.355], [-15.458, 10.786, 15.551], [-7.122, 10.807, 17.06], [-17.121, 4.34, 15.725], [-18.492, 10.501, 16.467], [-9.598, 12.039, 19.496], [-7.786, 8.772, 19.536], [-5.136, 6.376, 18.794], [-12.807, 10.677, 19.347], [-10.97, 7.6, 19.342], [-8.354, 5.034, 18.912], [-16.041, 9.589, 19.382], [-14.196, 6.441, 19.539], [-11.534, 3.792, 19.191], [-19.271, 8.425, 19.415], [-17.438, 5.28, 19.455], [-14.869, 2.767, 19.457], [-10.263, 9.832, 22.333], [-7.999, 7.035, 22.333], [-9.301, 13.828, 22.333], [-13.488, 8.633, 22.333], [-11.225, 5.836, 22.333], [-12.526, 12.629, 22.333], [-16.713, 7.434, 22.333], [-14.45, 4.637, 22.333], [-15.751, 11.43, 22.333], [-7.038, 11.031, 22.333], [-17.675, 3.438, 22.333], [-18.976, 10.231, 22.333], [-9.782, 11.83, 25.31], [-7.518, 9.033, 25.31], [-5.255, 6.236, 25.31], [-13.007, 10.631, 25.31], [-10.744, 7.834, 25.31], [-8.48, 5.037, 25.31], [-16.232, 9.432, 25.31], [-13.969, 6.635, 25.31], [-11.706, 3.838, 25.31], [-19.457, 8.234, 25.31], [-17.194, 5.436, 25.31], [-14.931, 2.639, 25.31]]}, "work_of_adhesion_is_capped": "The calculated work to part is larger than the metal's own work of cohesion, so the work of adhesion is the latter. The work to part is the interface's, and a margin of under about 0.1 J/m² doesn't settle which would break first.", "notes_on_the_results": {"warnings": ["The first layer's atoms have moved sideways against one another by 0.7 Å in rms, so that layer has turned or rearranged under the rest of the film, and the results are for that structure. In PET-MAD this placing takes 0.68 J/m² to part, against a median of 0.66 for all 16.", "The ceramic's top, from which the height is taken, is at its highest O, and 0.22 Å above the bare face's. Of the atoms in its outer 1 Å, 4 of 12 O have risen by 0.13 to 0.22 Å, 4 of 12 O have sunk by 0.37 to 0.47 Å and 4 of 4 Li have sunk by 0.37 to 0.54 Å. The rest have kept their heights within 0.1 Å.", "By PET-MAD's energies of known phases, these two would react, by 0.10 eV an atom. This is their contact before any new phase has grown."]}, "run_times": ["search of a film's placings with PET-MAD (168 atoms): 203 s on 16 vCPUs (Intel Xeon).", "r²SCAN+rVV10 relaxation of a slab, 5 runs (48 to 168 atoms): 49 to 2,225 s each on 16 vCPUs (AMD EPYC, Intel Xeon).", "r²SCAN+rVV10 levels of a slab (168 atoms): 126 s on 16 vCPUs (AMD EPYC)."]}